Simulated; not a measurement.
{"series": "Hf(MeCp)(CH3)* → Hf(MeCp)* + CH3* (MeCp is methylcyclopentadienyl, C6H7), on the clean faces of conductors", "what_changes": "the face", "about": "These values are gathered from the members' own records, and the series may have further members that aren't given here. A pair of members is compared in the methods that have both. The methods disagree on it if two put it in opposite orders, each by more than any stated margin, and it's otherwise too close to tell if one is within that margin. Signs are counted likewise. A percentage is null where the mean size is within the margin. Agreement between methods doesn't show that they're right.", "quantities": [{"quantity": "the reaction's energy, in eV", "methods_and_checks": ["Plane-wave PAW DFT. rev-vdW-DF2 made the structures and vibrations, from starts that learned potentials proposed, and r²SCAN+rVV10, optB88-vdW and RPBE are single points on those structures. optB88-vdW is close kin to rev-vdW-DF2, so their agreement shows little, and RPBE has no dispersion, so it binds large fragments too weakly. A star marks what is adsorbed. Each fragment is alone in its cell on a clean face, where a film that grows is crowded and rough. Energies are electronic, with no zero-point energy unless they say so. Against 9 binding energies of H, O and small molecules on Ru, Rh and Ir, derived from measurements, the mean absolute error was 0.33 eV (29% of the mean size) in rev-vdW-DF2, 0.49 (43%) in r²SCAN+rVV10, 0.33 (29%) in optB88-vdW and 0.29 (25%) in RPBE. In rev-vdW-DF2, all of them were too strong. RPBE's error is mostly that of NH₃ and two alkanes, which it binds too weakly or not at all. In rev-vdW-DF2, 7 differences between them of over 0.2 eV (0.61 on average) were 25% off, and 100% had the right sign. So rev-vdW-DF2 missed our pass mark (0.2 eV and 25%, with differences under 50% off and 85% right in sign). Trends between faces are barely tested. No measured case had a halogen, a precursor or a large ligand, or was on Mo or a compound. In all 26 whole reactions that were checked against tabulated enthalpies (of metal halides, carbonyls and RuO₄), all four methods put the way from the gaseous precursor to the film too far uphill, by a mean 1.6 to 1.9 eV a molecule (47% to 57% of the mean size). Their spread doesn't show this error, and how it's shared among the steps is unknown."], "members": [{"member": "HfN(100)", "rev-vdW-DF2": 0.82, "r²SCAN+rVV10": 0.68, "optB88-vdW": 0.71, "RPBE": 0.25}, {"member": "HfSi(210)", "rev-vdW-DF2": 0.99, "r²SCAN+rVV10": 1.12, "optB88-vdW": 1.05, "RPBE": 1.06}], "agreement": {"margin": 0.05, "all methods but RPBE": {"on_each_member's_sign": {"agree": 2, "disagree": 0}, "on_each_pair's_order": {"agree": 1, "disagree": 0}}, "all methods": {"on_each_member's_sign": {"agree": 2, "disagree": 0}, "on_each_pair's_order": {"agree": 1, "disagree": 0}}, "r²SCAN+rVV10 against rev-vdW-DF2": {"on_each_member's_sign": {"agree": 2, "disagree": 0}, "on_each_pair's_order": {"agree": 1, "disagree": 0}, "mean_difference": -0.005, "mean_absolute_difference_as_percent_of_the_mean_size": 14.9, "mean_absolute_difference_in_changes_between_members_as_percent_of_their_mean_size": 158.8}, "optB88-vdW against rev-vdW-DF2": {"on_each_member's_sign": {"agree": 2, "disagree": 0}, "on_each_pair's_order": {"agree": 1, "disagree": 0}, "mean_difference": -0.025, "mean_absolute_difference_as_percent_of_the_mean_size": 9.4, "mean_absolute_difference_in_changes_between_members_as_percent_of_their_mean_size": 100.0}, "RPBE against rev-vdW-DF2": {"on_each_member's_sign": {"agree": 2, "disagree": 0}, "on_each_pair's_order": {"agree": 1, "disagree": 0}, "mean_difference": -0.25, "mean_absolute_difference_as_percent_of_the_mean_size": 35.4, "mean_absolute_difference_in_changes_between_members_as_percent_of_their_mean_size": 376.5}}}, {"quantity": "the barrier, as the rise from the reactants to the highest of them, the top and the products, in eV", "methods_and_checks": ["Plane-wave PAW DFT. rev-vdW-DF2 made the structures and vibrations, from starts that learned potentials proposed, and r²SCAN+rVV10, optB88-vdW and RPBE are single points on those structures. optB88-vdW is close kin to rev-vdW-DF2, so their agreement shows little, and RPBE has no dispersion, so it binds large fragments too weakly. A star marks what is adsorbed. Each fragment is alone in its cell on a clean face, where a film that grows is crowded and rough. Energies are electronic, with no zero-point energy unless they say so. Against 15 barriers of small molecules on Ru, Rh, Ir and NiAl, derived from measurements (three are those of functionals that match molecular beams, one of them RPBE), the mean absolute error was 0.41 eV (46% of the mean size) in rev-vdW-DF2, 0.50 (55%) in r²SCAN+rVV10, 0.35 (39%) in optB88-vdW and 0.16 (18%) in RPBE. On average rev-vdW-DF2 put the 7 from the gas 0.56 eV (77%) too low, the 5 splittings on the surface 0.29 eV (31%) too low and the 3 recombinations 0.28 eV (22%) too high. In rev-vdW-DF2, 29 differences between them of over 0.2 eV (0.87 on average) were 58% off, and 86% had the right sign. So rev-vdW-DF2 missed our pass mark (0.2 eV and 25%, with differences under 50% off and 85% right in sign). RPBE met it. Trends between faces are barely tested. No measured case had a halogen, a precursor or a large ligand, or was on Mo or a silicide. In all 26 whole reactions that were checked against tabulated enthalpies (of metal halides, carbonyls and RuO₄), all four methods put the way from the gaseous precursor to the film too far uphill, by a mean 1.6 to 1.9 eV a molecule (47% to 57% of the mean size). Their spread doesn't show this error, and how it's shared among the steps is unknown."], "members": [{"member": "HfN(100)", "rev-vdW-DF2": 1.27, "r²SCAN+rVV10": 1.18, "optB88-vdW": 1.18, "RPBE": 0.99}, {"member": "HfSi(210)", "rev-vdW-DF2": 1.41, "r²SCAN+rVV10": 1.6, "optB88-vdW": 1.39, "RPBE": 1.38}], "agreement": {"margin": 0.05, "all methods but RPBE": {"on_each_member's_sign": {"agree": 2, "disagree": 0}, "on_each_pair's_order": {"agree": 1, "disagree": 0}}, "all methods": {"on_each_member's_sign": {"agree": 2, "disagree": 0}, "on_each_pair's_order": {"agree": 1, "disagree": 0}}, "r²SCAN+rVV10 against rev-vdW-DF2": {"on_each_member's_sign": {"agree": 2, "disagree": 0}, "on_each_pair's_order": {"agree": 1, "disagree": 0}, "mean_difference": 0.05, "mean_absolute_difference_as_percent_of_the_mean_size": 10.4, "mean_absolute_difference_in_changes_between_members_as_percent_of_their_mean_size": 200.0}, "optB88-vdW against rev-vdW-DF2": {"on_each_member's_sign": {"agree": 2, "disagree": 0}, "on_each_pair's_order": {"agree": 1, "disagree": 0}, "mean_difference": -0.055, "mean_absolute_difference_as_percent_of_the_mean_size": 4.1, "mean_absolute_difference_in_changes_between_members_as_percent_of_their_mean_size": 50.0}, "RPBE against rev-vdW-DF2": {"on_each_member's_sign": {"agree": 2, "disagree": 0}, "on_each_pair's_order": {"agree": 1, "disagree": 0}, "mean_difference": -0.155, "mean_absolute_difference_as_percent_of_the_mean_size": 11.6, "mean_absolute_difference_in_changes_between_members_as_percent_of_their_mean_size": 178.6}}}]}